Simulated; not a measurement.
{"formula": "Ca3Ti2Si4O14", "space_group": "C2/c", "property": "Bader charges", "method": {"name": "r²SCAN+U (U = 1.4 eV on Ti), with Bader's analysis of the density", "program": "our DFT code", "known_error": "In our tests on over 100 crystals, our DFT code's and VASP's mean charges of an element differed by 0.01 e in the median, and by about 0.3 e at most, in perchlorates, where our DFT code's match a calculation with all the electrons."}, "notes": ["Sites are numbered by element in the order of the structure's list, and are given only where an element's atoms differ by 0.05 e or more.", "A Bader charge is not an oxidation state: in a salt it's usually smaller, and in an alloy it also counts how the atoms share the space.", "Our own script averages the atoms' charges, and gives any maximum of the density on a bond between two like atoms of a non-metal or metalloid to those atoms.", "The remaining notes are on the crystal's structure and ground state.", "r²SCAN+U can choose the wrong magnetic order, or give one to a crystal that really has none.", "A U can give moments to a compound with one d electron that really has none, as it does the metal SrVO₃, and VO₂, whose ions really pair."], "caution": "The crystal's structure or ground state is in some doubt; see the notes after the results.", "structure": {"cell": {"a": 17.005, "b": 7.718, "c": 10.076, "beta": 123.73}, "sites": [["Ca", "4e", 0, 0.3379, 0.25], ["Ca", "8f", 0.2001, 0.0359, 0.4636], ["Ti", "4a", 0, 0, 0], ["Ti", "4e", 0, 0.7902, 0.25], ["Si", "8f", 0.1275, 0.3478, 0.6459], ["Si", "8f", 0.1769, 0.288, 0.1526], ["O", "8f", 0.0531, 0.4127, 0.6856], ["O", "8f", 0.0709, 0.0269, 0.726], ["O", "8f", 0.0886, 0.2089, 0.5025], ["O", "8f", 0.0996, 0.1705, 0.0045], ["O", "8f", 0.1687, 0.49, 0.091], ["O", "8f", 0.1823, 0.2868, 0.3158], ["O", "8f", 0.2223, 0.282, 0.8187]], "relaxed_in": "r²SCAN+U (U = 1.4 eV on Ti)", "starting_structure": "a calculated one from the Materials Project"}, "values": {"mean_charges_e": {"Ca": 1.65, "Ti": 2.05, "Si": 3.31, "O": -1.59}, "charges_of_unlike_sites_e": {"O1": -1.59, "O2": -1.34, "O3": -1.61, "O4": -1.59, "O5": -1.7, "O6": -1.63, "O7": -1.7}, "mean_basin_volumes_Å3": {"Ca": 12.3, "Ti": 8.3, "Si": 2.8, "O": 15.0}}, "ground_state": {"method": "r²SCAN+U", "program": "our DFT code", "energy_above_hull_meV_per_atom": 54, "magnetic_order": "ferromagnetic", "kind_of_order_is_decided_in_this_method": false}, "notes_on_the_results": {"notes": ["The remaining notes are on the crystal's structure and ground state.", "The magnetic order is undecided, since the lowest states are too close to rank with confidence."]}, "run_times": {"this_property": ["Our DFT code, r²SCAN+U single point with Bader charges (46 atoms, 72 k-points, spin-polarised): 78 s on 16 vCPUs (AMD EPYC)."]}}